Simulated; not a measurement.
{"formula": "Cs2RbHgH5", "space_group": "I4/mcm", "property": "electric field gradients and quadrupole couplings", "method": {"name": "r²SCAN", "program": "dft", "known_error": "These runs use's own PAW data, which differ from the ground state's."}, "notes": ["The gradients are for atoms at rest. Vzz is the tensor's principal value of largest size. A coupling is the size of eQVzz/h, for the isotope's tabulated quadrupole moment Q (Stone, IAEA, INDC(NDS)-0833, 2021). A site's number counts its element's sites in the structure's order.", "Spin–orbit coupling is left out, which can move the gradients at and beside Hg. In our tests it moved some heavy elements' by next to nothing, and Bi's in Bi₂Se₃ by over half.", "We haven't compared a gradient at Hg with measurement, so the known error doesn't cover it.", "Our tests had no ²H.", "The remaining notes are on the crystal's structure and ground state.", "The gap in r²SCAN is typically 20 to 30% too narrow, by our tests."], "values": {"sites": {"Cs": {"Vzz_1e21_V_per_m2": -4.84, "asymmetry": 0.73, "isotope": "133Cs", "quadrupole_coupling_size_MHz": 0.402, "highest_NQR_line_MHz": 0.081}, "Rb": {"Vzz_1e21_V_per_m2": -1.92, "asymmetry": 0.0, "isotope": "87Rb", "quadrupole_coupling_size_MHz": 6.21, "highest_NQR_line_MHz": 3.1}, "Hg": {"Vzz_1e21_V_per_m2": -3.82, "asymmetry": 0.0, "Vzz_axis": "along c", "isotope": "201Hg", "quadrupole_coupling_size_MHz": 35.8, "highest_NQR_line_MHz": 17.9}, "H1": {"Vzz_1e21_V_per_m2": -0.032, "asymmetry": 0.0, "isotope": "2H", "quadrupole_coupling_size_MHz": 0.0022, "highest_NQR_line_MHz": 0.0017}, "H2": {"Vzz_1e21_V_per_m2": 0.68, "asymmetry": 0.0, "isotope": "2H", "quadrupole_coupling_size_MHz": 0.047, "highest_NQR_line_MHz": 0.035}}}, "structure": {"cell": {"a": 8.306, "c": 12.519}, "sites": [["Cs", "8h", 0.1803, 0.6803, 0], ["Rb", "4a", 0, 0, 0.25], ["Hg", "4b", 0, 0.5, 0.25], ["H", "4c", 0, 0, 0], ["H", "16l", 0.1237, 0.6237, 0.3349]], "relaxed_in": "r²SCAN", "starting_structure": "a calculated one from the Alexandria database"}, "ground_state": {"method": "r²SCAN", "program": "dft", "energy_above_hull_meV_per_atom": 15, "magnetic_order": "none"}, "run_times": {"this_property": ["r²SCAN single point with electric field gradients (18 atoms, 5×5×5 k-mesh): 40 s on 4 vCPUs (Intel Xeon)."]}}